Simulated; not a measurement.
{"formula": "SnP2S6", "space_group": "R3", "property": "the gap, split-off energies, and Rashba and valley splittings of an insulator", "method": {"name": "a study of the band edges with spin–orbit coupling, starting from the crystal as relaxed in r²SCAN+rVV10", "program": "dft", "settings": {"functional": "r2SCAN"}, "run_in": "r²SCAN with spin–orbit coupling", "as_run": ["The DFT code calculated the crystal again in r²SCAN with spin–orbit coupling, self-consistently and with no atom moved."], "in_general": "The DFT code finds the band edges self-consistently with spin–orbit coupling, on the ground state's structure. A Rashba or other linear coefficient is half the slope at which the spins' branches part, from where time reversal joins them. In r²SCAN, split-off energies lie typically 5% under the measurements in Carrier and Wei (arXiv:cond-mat/0403409). One giant Rashba splitting matches Sakano's photoemission (arXiv:1205.3005). The gaps are too narrow. The DFT code gives the levels and spins. Our own scripts take their differences and slopes, and take the crystal field out of a split-off energy by Hopfield's model."}, "notes": ["The DFT code calculated the crystal again in r²SCAN with spin–orbit coupling, self-consistently and with no atom moved."], "structure": {"cell": {"a": 6.017, "c": 19.484}, "sites": [["Sn", "3a", 0, 0, 0], ["P", "3a", 0, 0, 0.2757], ["P", "3a", 0, 0, 0.3896], ["S", "9b", 0.0122, 0.3393, 0.0845], ["S", "9b", 0.0132, 0.676, 0.9148]], "relaxed_in": "r²SCAN+rVV10", "starting_structure": "a calculated one from the Materials Project"}, "values": {"band_gap_with_spin–orbit_coupling_in_r²SCAN_in_eV": 1.58, "split-off_energy_of_the_valence_edge_in_r²SCAN_in_eV": null, "spin_splitting_at_the_valence_edge_in_r²SCAN_in_meV": 6, "linear_coefficient_of_the_valence_edge's_spin_splitting_in_r²SCAN_in_eV_Å": null, "share_of_Rashba's_pattern_in_the_valence_edge's_spins_in_r²SCAN_in_%": null, "share_of_the_valence_edge's_spins_on_one_axis_in_r²SCAN_in_%": null, "overall_share_of_the_valence_edge's_spins_on_one_axis_in_r²SCAN_in_%": null, "split-off_energy_of_the_conduction_edge_in_r²SCAN_in_eV": null, "spin_splitting_at_the_conduction_edge_in_r²SCAN_in_meV": 0, "linear_coefficient_of_the_conduction_edge's_spin_splitting_in_r²SCAN_in_eV_Å": 0.03, "share_of_Rashba's_pattern_in_the_conduction_edge's_spins_in_r²SCAN_in_%": 0, "share_of_the_conduction_edge's_spins_on_one_axis_in_r²SCAN_in_%": null, "overall_share_of_the_conduction_edge's_spins_on_one_axis_in_r²SCAN_in_%": null, "valley_splitting_of_the_valence_edge_in_r²SCAN_in_meV": 6}, "notes_on_the_results": {"notes": ["Band gap with the coupling: 1.58 eV, indirect, from a point near k = (0.33, 0.33, 0.5) to Γ, against 1.58 eV without it. Here k is in the reciprocal axes of the conventional cell.", "Without the coupling, neither edge is a threefold level that lies clear of the other bands, so no split-off energy is given.", "Spins at the valence edge: the band's two branches lie 6.5 meV apart. The edge is a valley away from the k-points at which time reversal makes them meet, so it has no linear coefficient.", "Spins at the conduction edge: the band's two branches lie within 1 meV of each other. Near Γ they have no splitting that is linear in k, or one with a coefficient under 0.05 eV Å. The fit gives about 0.025, which is too small for this tool to resolve."]}, "run_times": {"this_calculation": ["r²SCAN single point, 2 runs (9 atoms): 7 s (4×4×4 k-mesh) and 12 s (200 k-points) on 4 vCPUs (AMD EPYC).", "r²SCAN single point with band energies, 3 runs (9 atoms, 4×4×4 k-mesh): from 12 s (bands at 47 k-points) to 16 s (bands at 64 k-points) on 4 vCPUs (AMD EPYC), summing to 42 s.", "r²SCAN+SOC single point with band energies (9 atoms, 4×4×4 k-mesh, with a search for the band edges over many further k-points): 9 s on 16 vCPUs (AMD EPYC).", "Together these used 6.5 vCPU-minutes."]}}